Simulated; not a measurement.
{"formula": "KLi6RuO6", "space_group": "R-3m", "property": "Mössbauer parameters", "of": {"nucleus": "99Ru"}, "method": {"name": "r²SCAN", "program": "dft", "known_error": "In our tests its isomer shifts missed 11 measured ones by 0.06 mm/s on average, of a range of 1.9."}, "notes": ["The parameters are for atoms at rest. Velocities are for the γ ray of 89.4 keV. The coupling is eQVzz, for the excited level's tabulated quadrupole moment Q of +231 mb (Stone, IAEA, INDC(NDS)-0833, 2021).", "The hyperfine field rests on the calculated magnetic order, leaves out its orbital and dipolar parts, which can be as large, and isn't given as a value. In our tests on two oxides, with parallel spins, it was 0.9 and 2.9 times the measured one.", "The isomer shift is against Ru metal, from the density at the nucleus by a straight line that is fitted to the measured shifts of 11 sites. Four of those are complex ions, which we calculated in salts of our own choice. We haven't compared this nucleus's calculated couplings with measured ones.", "The gradients are those of the magnetic state, whose order, uneven filling of the orbitals or slight distortion can give a site a gradient or an asymmetry that the structure's symmetry forbids.", "The gradient at Ru depends on how its open d shell is filled, which spin–orbit coupling, left out here, can change. In our tests on four salts of Fe with nearly degenerate d orbitals, the splittings were mostly 1.6 to 3 times too large.", "The remaining notes are on the crystal's structure and ground state.", "r²SCAN can choose the wrong magnetic order, or give one to a crystal that really has none."], "caution": "The crystal's structure or ground state is in some doubt; see the notes after the results.", "structure": {"cell": {"a": 8.136, "c": 7.091}, "sites": [["K", "3a", 0, 0, 0], ["Li", "18g", 0.3395, 0, 0.5], ["Ru", "3b", 0, 0, 0.5], ["O", "18h", 0.1172, 0.8828, 0.6555]], "relaxed_in": "r²SCAN", "starting_structure": "a calculated one from the Open Quantum Materials Database"}, "values": {"sites": {"Ru": {"isomer_shift_mm_per_s": 0.04, "quadrupole_coupling_mm_per_s": 0.12, "Vzz_1e21_V_per_m2": 1.53, "asymmetry": 0, "Vzz_axis": "along c", "contact_hyperfine_field_T": null}}}, "ground_state": {"method": "r²SCAN", "program": "dft", "energy_above_hull_meV_per_atom": 0, "magnetic_order": "antiferromagnetic"}, "notes_on_the_results": {"notes": ["At Ru the calculation gives a contact hyperfine field of size 50.5 T.", "By Löwdin's projections, Ru's d orbitals hold 5.94 electrons, and dxy + dx²−y² − (dxz + dyz)/2 − dz² is −0.02, with z along the axis of Vzz. These counts move charge from anions to cations, so they compare only between sites with like neighbours, and to about 0.03 electron. A positive imbalance makes Vzz more positive, but uneven p orbitals, which aren't counted, often outweigh it.", "The remaining notes are on the crystal's structure and ground state.", "Without a U, the gap in r²SCAN of a compound with moments on an open d shell can be several times too narrow.", "The ground state leaves out spin–orbit coupling, which is strong on Ru, and can change or remove the moments, and with them the order and any gap."]}, "run_times": {"this_property": ["r²SCAN single point with electric field gradients (28 atoms, 175 k-points, spin-polarised): 17 s on 16 vCPUs (Intel Xeon).", "r²SCAN single point (28 atoms, 175 k-points, spin-polarised): 22 s on 16 vCPUs (Intel Xeon).", "Together these used 10 vCPU-minutes."]}}